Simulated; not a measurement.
{"formula": "Cs2SrCdSb2", "space_group": "Pmc2_1", "property": "band gap under pressure", "method": {"name": "r²SCAN+rVV10, from cells of slightly less and more volume with the shape and atoms relaxed, at 0 K", "program": "dft", "known_error": "In our tests of r²SCAN on nine mostly stiff crystals without moments, the gap's dE/d ln V was on average 1.0 eV from the measured one and its dE/dP 7 meV per GPa, though a soft crystal's error per GPa can be many times that."}, "notes": ["The slopes leave out spin–orbit coupling, which can change them.", "The remaining notes are on the crystal's structure and ground state.", "Without spin–orbit coupling, a narrow gap in r²SCAN+rVV10 of a compound of Sb, Te, Hg or Tl can be too wide as well as too narrow.", "With spin–orbit coupling a gap in r²SCAN+rVV10 is usually too narrow, so it needn't be nearer the real one than the gap without."], "caution": "Some of these results are doubtful; see the notes after them.", "structure": {"cell": {"a": 5.084, "b": 10.579, "c": 8.264}, "sites": [["Cs", "2a", 0, 0.1597, 0], ["Cs", "2b", 0.5, 0.075, 0.3123], ["Sr", "2a", 0, 0.4639, 0.3233], ["Cd", "2b", 0.5, 0.3366, 0.6733], ["Sb", "2a", 0, 0.2138, 0.5735], ["Sb", "2b", 0.5, 0.3997, 0.0405]], "relaxed_in": "r²SCAN+rVV10", "starting_structure": "a calculated one, made by putting other elements into a structure from the Materials Project or the Crystallography Open Database and relaxing it with the learned potential PET-OMat"}, "values": {"gap_slope_with_pressure_meV_per_GPa": null, "gap_slope_with_log_volume_eV": null, "least_direct_gap_slope_with_log_volume_eV": null, "hydrostatic_bulk_modulus_GPa": 22.9}, "ground_state": {"method": "r²SCAN+rVV10", "program": "dft", "energy_above_hull_meV_per_atom": 1, "band_gap_eV": 0.73, "band_gap_with_spin_orbit_eV": 0.59, "magnetic_order": "none"}, "notes_on_the_results": {"notes": ["With 2% less and more volume (steps of 0.02 in ln V), and the shape and atoms relaxed, the pressure changes by +0.49 and −0.43 GPa, which is a bulk modulus of 22.9 GPa. Each 1% of volume changes a by 0.19%, b by 0.40% and c by 0.42%.", "The r²SCAN+rVV10 gap changes by 0 meV when squeezed and by −8 meV when stretched. Those make no single slope. The squeezed side alone gives a dE/d ln V of 0.01 eV and the stretched side −0.41, and neither counts as a result.", "The least direct gap changes by 0 meV when squeezed and by −8 meV when stretched. Those make no single slope. The squeezed side alone gives a dE/d ln V of 0.01 eV and the stretched side −0.41, and neither counts as a result."]}, "run_times": {"this_property": ["r²SCAN+rVV10 relaxation in a fixed cell, 6 runs (12 atoms, 96 k-points): from 20 s (1 step) to 57 s (5 steps) on 16 vCPUs (Intel Xeon), summing to 3.9 min.", "r²SCAN+rVV10 single point with band energies, 3 runs (12 atoms, 48 k-points, bands at 52 k-points): 16 to 25 s each on 16 vCPUs (Intel Xeon), summing to 64 s.", "Together these used 79 vCPU-minutes."]}}